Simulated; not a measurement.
{"formula": "Ti4InC2Bi", "space_group": "P-6m2", "property": "orbital make-up of the electronic states", "method": {"name": "r²SCAN, with Löwdin's projections of the states", "program": "our DFT code", "known_error": "In our tests on 61 crystals, our DFT code and VASP agreed within 0.05 eV on a centre and 1 point on a share nine times in ten, but another choice of orbitals often changes a share by 10 to 60% of itself, and typically moves a centre by 0.1 eV, or by 0.3 for an early metal's d and 0.7 for a metal's p."}, "notes": ["Our DFT code projects the states on free atoms' orbitals, made orthogonal by Löwdin's method, and our own script averages over energy, so counts and shares are approximate.", "A shell's centre is the mean energy of the middle 80% of its filled states, over all its element's atoms, and its marks are the means around their 10% and 90% points. Its count includes its share of the bonds, so a formally empty shell has one too.", "Energies are from the Fermi level, and states are counted down to −17 eV. A shell may have gaps between its marks, so its centre is a mean and needn't be a level. Weight in a distant band can pull a mark far out, and the centre too.", "Densities of states are of both spins, and are converged to about 5%, except beside narrow peaks and in dips. Those at the Fermi level are averaged over about 0.1 eV, so beside a steep edge they take in its tail.", "The rest of the states lies in shells that aren't named, such as most elements' outer s, or in no orbital, as between the atoms. Most metals' empty p shells aren't projected on, so their neighbours' counts and shares take in part of that weight.", "These states are calculated without spin–orbit coupling, which would split Bi 6p and In 5p."], "values": {"filled_shells": {"Ti 3d": {"electrons_per_atom": 2.8, "centre_eV": -2.48, "lower_mark_eV": null, "upper_mark_eV": -0.5}, "In 5s": {"electrons_per_atom": 1.2, "centre_eV": -5.45, "lower_mark_eV": -8.4, "upper_mark_eV": -2.2}, "In 5p": {"electrons_per_atom": 2.3, "centre_eV": -2.75, "lower_mark_eV": null, "upper_mark_eV": -0.9}, "C 2p": {"electrons_per_atom": 3.4, "centre_eV": -3.69, "lower_mark_eV": -5.0, "upper_mark_eV": -2.8}, "Bi 6s": {"electrons_per_atom": 1.7, "centre_eV": -12.02, "lower_mark_eV": -14.5, "upper_mark_eV": -6.6}, "Bi 6p": {"electrons_per_atom": 3.5, "centre_eV": null, "lower_mark_eV": null, "upper_mark_eV": -1.4}}, "states_at_the_fermi_level_per_eV_per_atom": 0.39, "mean_states_per_eV_per_atom_in_ranges_from_the_fermi_level": {"−1.5 to 0 eV": 0.51, "−0.3 to 0 eV": 0.38, "0 to 0.3 eV": 0.6, "0 to 1.5 eV": 0.76}, "shares_at_the_fermi_level_percent": {"Ti 3d": 80, "Bi 6p": 10, "In 5p": 3, "C 2p": 2, "Bi 6s": 1, "In 5s": 1, "the rest": 3}, "states_at_the_fermi_level_per_eV_per_atom_of_its_element": {"Ti 3d": 0.62, "In 5s": 0.022, "In 5p": 0.1, "C 2p": 0.032, "Bi 6s": 0.024, "Bi 6p": 0.31}}, "structure": {"cell": {"a": 3.207, "c": 13.897}, "sites": [["Ti", "2g", 0, 0, 0.3282], ["Ti", "2h", "1/3", "2/3", 0.1729], ["In", "1a", 0, 0, 0], ["C", "2i", "2/3", "1/3", 0.2513], ["Bi", "1d", "1/3", "2/3", 0.5]], "relaxed_in": "r²SCAN", "starting_structure": "a calculated one from the Open Quantum Materials Database"}, "ground_state": {"method": "r²SCAN", "program": "our DFT code", "energy_above_hull_meV_per_atom": 49, "magnetic_order": "none"}, "notes_on_the_results": {"notes": ["Part of Bi 6p lies far down, among the s bands, which pull its lower mark down to −8.3 eV, and can pull its centre too, which comes out at −4.19 eV, so neither is given as a value.", "Part of Ti 3d lies far down, among the s bands, which pull its lower mark down to −6.6 eV, so that isn't given as a value.", "Part of In 5p lies far down, among the s bands, which pull its lower mark down to −7.0 eV, so that isn't given as a value.", "Within 1.5 eV of the Fermi level the density of states, per eV and atom and averaged over about 0.1 eV, is highest (0.92) at +0.60 eV. Within 1.5 eV of the Fermi level it is lowest (0.35) at −0.10 eV."]}, "run_times": {"this_property": ["Our DFT code, r²SCAN single point with density of states (8 atoms, 507 k-points, 2,880-point k-mesh for the density of states): 52 s on 4 vCPUs (AMD EPYC)."]}}